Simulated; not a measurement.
{"formula": "CoSb3", "space_group": "Im-3", "property": "sound speeds, the Debye temperature, and rough estimates of the thermal conductivity", "method": {"name": "Christoffel's equation for sound, starting from the crystal as relaxed in optB86b-vdW", "program": "VASP 6.6.1", "run_in": "optB86b-vdW", "by_quantity": ["Debye temperature, longitudinal speed of sound, transverse speed of sound: optB86b-vdW, from the elastic constants"], "in_general": "The elastic constants, from strained cells in the ground state's own method, give the speeds and the Debye temperature. Cahill's model gives the conductivity of a glass, and Slack's formula a rough one for the crystal, with no scattering calculated and the anharmonicity guessed from Poisson's ratio. In our test on 51 measured crystals, with r²SCAN's elastic constants, Slack's was typically off by a factor of 2.6, either way. The ground state's own program gives the stresses. Our own scripts fit the elastic constants to them, and apply the published formulas."}, "structure": {"cell": {"a": 9.063}, "sites": [["Co", "8c", 0.25, 0.25, 0.25], ["Sb", "24g", 0, 0.1592, 0.3333]], "relaxed_in": "optB86b-vdW", "starting_structure": "a measured one from the Crystallography Open Database"}, "values": {"longitudinal_sound_speed_of_a_polycrystal_in_km/s": 4.72, "shear_sound_speed_of_a_polycrystal_in_km/s": 2.81, "Debye_mean_of_the_sound_speeds_in_km/s": 3.1, "highest_sound_speed_in_any_direction_in_km/s": 5.02, "lowest_sound_speed_in_any_direction_in_km/s": 2.59, "acoustic_impedance_of_a_polycrystal_in_MRayl": 35.7, "Debye_temperature_from_the_elastic_constants_in_K": 323, "least_lattice_thermal_conductivity_at_300_K_by_Cahill's_model_in_W/(m_K)": 0.66, "lattice_thermal_conductivity_at_300_K_by_Slack's_formula_in_W/(m_K)": 9.1}, "notes_on_the_results": {"notes": ["Sound, from the elastic constants by VASP's optB86b-vdW: in a polycrystal 4.72 km/s lengthwise and 2.81 in shear, from a bulk modulus of 89.0 GPa, a shear modulus of 59.9 GPa and a density of 7.57 g/cm³. Its acoustic impedance is 35.7 MRayl.", "The three waves' speeds in km/s are 5.02, 2.59 and 2.59 along a. Over all directions they range from 2.59 to 5.02.", "Debye temperature: 323 K, from a mean speed of 3.10 km/s, which is over the single crystal's directions and weights the slowest waves most.", "Cahill's model gives 0.66 W/(m K) at 300 K for the conductivity that its lattice would have as a glass, which is roughly the least that it could have.", "Slack's formula gives 9.1 W/(m K) at 300 K, for 16 atoms in the primitive cell and a Grüneisen parameter of 1.39, which is only guessed from Poisson's ratio, 0.23. No scattering of phonons was calculated."]}, "run_times": {"this_calculation": ["The learned potential PET-OMat, finite-difference Hessian to precondition DFT's relaxation, 2 runs (16 atoms): 8 s each on 4 vCPUs (Intel Xeon).", "VASP, optB86b-vdW relaxation in a fixed cell for the elastic constants, 2 runs (16 atoms, 8×8×8 k-mesh): 44 min (3 steps) and 2.1 h (7 steps) on 32 vCPUs (AMD EPYC).", "Together these used 92 vCPU-hours."]}}